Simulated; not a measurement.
{"formula": "Cd(HF2)2", "space_group": "Fddd", "property": "refractive index and optical absorption", "method": {"name": "r²SCAN by independent particles, moved to HSE06's gap, without excitons, local fields, phonons or spin–orbit coupling", "program": "dft", "known_error": "In our tests on 54 crystals with direct gaps over 1.2 eV, it missed the refractive index measured below the gap by 3% on average, while Abbe numbers were about a quarter too high, and absorption near the edge was often only half the measured."}, "notes": ["The onsets rest on HSE06's gap, which is too narrow in such halides, and leave out excitons, which lower a real edge and so take back part of that error. In our tests on five, that gap lay from 1.5 eV under the measured edge of absorption to 0.3 above it.", "The remaining notes are on the crystal's structure and ground state.", "The gap of a halide in r²SCAN is typically 25 to 35% too narrow, by our tests."], "values": {"refractive_index_at_long_wavelengths": 1.46, "electronic_permittivity": 2.14, "refractive_index_at_589_nm": 1.47, "refractive_index_at_589_nm_by_polarisation": {"along a": 1.5, "along b": 1.48, "along c": 1.44}, "birefringence_at_long_wavelengths": 0.058, "birefringence_at_589_nm": 0.059, "abbe_number": 96, "onset_of_direct_absorption_at_1_per_μm_eV": 7.63, "onset_above_band_gap_eV": 0.49, "onset_of_direct_absorption_at_10_per_μm_eV": 8.15, "direct_absorption_at_589_nm_per_μm": 0, "efficiency_of_an_ideal_solar_cell_0.5_μm_thick_by_direct_absorption_percent": 0.0}, "structure": {"origin_choice": 2, "cell": {"a": 5.516, "b": 9.991, "c": 10.383}, "sites": [["Cd", "8a", 0.125, 0.125, 0.125], ["H", "16g", 0.125, 0.125, 0.5049], ["F", "32h", 0.0361, 0.3041, 0.9924]], "relaxed_in": "r²SCAN", "starting_structure": "a calculated one, made by putting other elements into a structure from the Materials Project or the Crystallography Open Database and relaxing it with the learned potential PET-OMat"}, "ground_state": {"method": "r²SCAN", "program": "dft", "energy_above_hull_meV_per_atom": 0, "magnetic_order": "none"}, "notes_on_the_results": {"notes": ["Every transition is moved up by 1.52 eV, which makes the least direct gap 7.24 eV, as in HSE06. The band gap in HSE06 is 7.14 eV, and without phonons nothing is absorbed between the two.", "The transition across r²SCAN's least direct gap, at Γ, is forbidden or nearly so: its Kane energy 2|p|²/m is under 0.01 eV. The first transition at that point whose mean Kane energy is 1 eV or more lies 0.56 eV higher.", "Direct absorption that is under 1 per μm, but can still matter in a thick piece, begins at the least direct gap of 7.24 eV.", "Some polarisation reaches 1 per μm at 7.39 eV, and at 7.78 eV all of them do, a spread of 0.40 eV. By axis, it is first reached at 7.39 eV along a, 7.68 eV along b and 7.78 eV along c.", "Up to 14 eV, the mean ε₂, smoothed by 0.1 eV, has peaks of 1.1 at 9.9 eV and 1.7 at 13.5 eV."]}, "run_times": {"this_property": ["HSE06 single point with band energies (14 atoms, 45 k-points, bands at 7 k-points): 12 s on 16 vCPUs (AMD EPYC).", "r²SCAN single point with independent-particle optics (14 atoms, 5×5×5 k-mesh, 88 bands, k·p interpolation between the k-points): 37 s on 4 vCPUs (AMD EPYC).", "r²SCAN single point with independent-particle optics (14 atoms, 5×5×5 k-mesh, 1 k-point for the optics, 26 empty bands): 9 s on 4 vCPUs (AMD EPYC).", "Together these used 6.3 vCPU-minutes."]}}